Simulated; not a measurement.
{"formula": "Tl2ZnMnF6", "space_group": "Fm-3m", "property": "orbital make-up of the electronic states", "method": {"name": "r²SCAN+U (U = 1.7 eV on Mn), with Löwdin's projections of the states", "program": "our DFT code", "known_error": "In our tests on eleven compounds of Cr to Ni, VASP's U, which acts on other orbitals than our DFT code's, gave the d states 1 to 9 points more of the valence edge, in one made the lowest empty state another band's, and moved the d states' centre up by up to 0.4 eV and the anion's p down by up to 0.6 in the five where those were compared, while another choice of orbitals often changes a share by 10 to 60% of itself."}, "notes": ["Our DFT code projects the states on free atoms' orbitals, made orthogonal by Löwdin's method, and our own script averages over energy, so counts and shares are approximate.", "A shell's centre is the mean energy of the middle 80% of its filled states, over all its element's atoms, and its marks are the means around their 10% and 90% points. Its count includes its share of the bonds, so a formally empty shell has one too.", "What a shell has below the lowest energy that is counted, as in the 2s bands of N, O and F, is left out, so its count can be short.", "In our tests against measurement (in arXiv:1505.05245 and arXiv:2007.11150), r²SCAN put the d states of Zn and Cd 1.6 to 3.2 eV too high.", "Energies are from the valence-band top, and states are counted down to −12 eV, or −17 for Tl 6s and Zn 3d. A shell may have gaps between its marks, so its centre is a mean and needn't be a level. Weight in a distant band can pull a mark far out, and the centre too.", "The U lowers the filled states of the shell that it acts on and raises the empty ones, so these figures depend on its size.", "The shares of the highest filled and the lowest empty state are means over any states that are degenerate with them. Those within 0.3 eV can differ, since a flatter band nearby can outweigh that state.", "The rest of the states lies in shells that aren't named, such as most elements' outer s, or in no orbital, as between the atoms. Most metals' empty p shells aren't projected on, so their neighbours' counts and shares take in part of that weight.", "These states are calculated without spin–orbit coupling, which would split Tl 6p.", "The remaining notes are on the crystal's structure and ground state.", "In our tests on five chlorides and bromides, the gap in r²SCAN with a U was up to 1.5 eV too narrow. We have tested no fluoride, whose gap may be several eV too narrow.", "With spin–orbit coupling a gap in r²SCAN+U is usually too narrow, so it needn't be nearer the real one than the gap without.", "r²SCAN+U can choose the wrong magnetic order, or give one to a crystal that really has none."], "values": {"filled_shells": {"Tl 6s": {"electrons_per_atom": 1.9, "centre_eV": -3.0, "lower_mark_eV": -5.9, "upper_mark_eV": -1.3}, "Tl 6p": {"electrons_per_atom": 0.5, "centre_eV": -4.4, "lower_mark_eV": -5.8, "upper_mark_eV": -2.6}, "Zn 3d": {"electrons_per_atom": 10.0, "centre_eV": -4.69, "lower_mark_eV": -6.1, "upper_mark_eV": -2.8}, "Mn 3d": {"electrons_per_atom": 5.1, "centre_eV": -1.91, "lower_mark_eV": -5.1, "upper_mark_eV": -0.4}, "F 2p": {"electrons_per_atom": 5.7, "centre_eV": -4.12, "lower_mark_eV": -6.0, "upper_mark_eV": -2.4}}, "shares_within_0.3_eV_of_the_valence_band_top_percent": {"Mn 3d": 61, "F 2p": 33, "Zn 3d": 4, "the rest": 2}, "shares_within_0.3_eV_of_the_conduction_band_bottom_percent": {"Tl 6p": 70, "F 2p": 7, "Mn 3d": 3, "Tl 6s": 1, "the rest": 19}, "shares_of_the_highest_filled_state_percent": {"Mn 3d": 57, "F 2p": 37, "Zn 3d": 5, "the rest": 1}, "shares_of_the_lowest_empty_state_percent": {"Tl 6p": 70, "F 2p": 7, "Mn 3d": 4, "the rest": 20}}, "structure": {"cell": {"a": 8.362}, "sites": [["Tl", "8c", 0.25, 0.25, 0.25], ["Zn", "4a", 0, 0, 0], ["Mn", "4b", 0.5, 0.5, 0.5], ["F", "24e", 0.2451, 0, 0]], "relaxed_in": "r²SCAN+U (U = 1.7 eV on Mn)", "starting_structure": "a calculated one from the Alexandria database"}, "ground_state": {"method": "r²SCAN+U", "program": "our DFT code", "energy_above_hull_meV_per_atom": 0, "magnetic_order": "antiferromagnetic"}, "run_times": {"this_property": ["Our DFT code, r²SCAN+U single point with density of states (20 atoms, 75 k-points, 700-point k-mesh for the density of states, spin-polarised): 89 s on 16 vCPUs (Intel Xeon)."]}}